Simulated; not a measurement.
{"reaction": "[In(NH2)3]2 → 2 In(NH2)3", "what": "Splitting the dimer of triamidoindium, in the gas", "ligands": {"NH2": "amido"}, "about": "Each species is calculated as one uncharged molecule in vacuum, in its lowest form found, whatever its form in a real solid, liquid or vapour. Molecules are chosen to fill series, and some have never been made.", "series": ["Splitting the dimer of M(NH2)3, in the gas", "Splitting the dimer of InZ3, in the gas"], "method": {"program": "The DFT code, in Gaussian basis sets, with all electrons and scalar relativity (X2C).", "structures": "Shapes, conformers and spins were searched with the learned potential OrbMol-v2. The lowest few of each spin were then relaxed in PBE0-D3(BJ), which also gave the harmonic vibrations. That used x2c-TZVPPall on C and H, and the energies' basis on other atoms.", "energies": "Single points on those structures, each with a search for lower electronic states, in x2c-TZVPPall (quadruple zeta from K on) with added diffuse functions, and with no counterpoise correction. Open shells are unrestricted, and so is a singlet where that lowers it. Each species has the spin that is lowest in ωB97M-V, which is the main method. ωB97M(2) is a double hybrid.", "CCSD(T)": "On restricted Hartree–Fock orbitals, in x2c-TZVPPall, plus MP2's change on going to x2c-QZVPPall with added diffuse functions. Hf to Hg instead have cc-pwCVTZ-PP and cc-pwCVQZ-PP, with core potentials. The valence is correlated, with any shells just under it, and the rest is frozen. It isn't extrapolated to a complete basis.", "thermal_terms": "An ideal gas at 1 bar, of rigid rotors with PBE0-D3(BJ)'s unscaled harmonic vibrations. The entropy of modes under about 100 cm⁻¹ is damped by Grimme's formula. Only one conformer counts, so entropies and free energies of floppy molecules are rough. All the methods share these terms, and the spin–orbit shift.", "charges_and_bond_orders": "Intrinsic charges and spin populations come from the DFT code's own form of intrinsic atomic orbitals, and bond orders are Wiberg–Mayer indices in similar orbitals.", "spin_orbit_coupling": "Its shift is that of self-consistent two-component PBE0, in a triple-zeta basis with spin–orbit core potentials on heavy atoms. A light degenerate radical has its first-order lowering instead, and a free F, Cl or Br atom has its hydride's shift plus that lowering (an atom's from the DFT code's built-in PBE atom)."}, "check_against_measurements": "This reaction counts as unchecked, as the check had too few cases like it. On 20 measured enthalpies of splitting dimers (halides of Li, Na, K, Al, Ga, In, Sn and Fe, and Al2Me6), ωB97M-V is off by a mean of 5 kJ/mol (3.1%), and passes the marks that were set beforehand.", "check_of_the_search": "Of 139 random reactions that were searched again, with 2.5 times the effort and other random starts, 0 of 263 species and 2 of 32 saddles came out over 4 kJ/mol lower. The largest fall in a barrier was 41 kJ/mol (13%). The reaction enthalpies moved by a mean of 0.1 kJ/mol (0.04%). That leaves out 1 whose repeat hadn't ended.", "products_less_reactants": {"enthalpy_at_298_K_kJ_per_mol": {"ωB97M-V": 192.1, "PBE0-D3(BJ)": 188.5, "r²SCAN-D4": 192.8, "ωB97M(2)": 195.1, "CCSD(T)": 195.5}, "agreement": "The 5 values agree on its sign. They span 7 kJ/mol, or 4% of ωB97M-V's.", "its_parts_kJ_per_mol": {"ωB97M-V electronic energy": 200.8, "spin–orbit shift": -0.2, "PBE0-D3(BJ) zero-point energy": -9.1, "heating to 298 K": 0.6}, "PBE0-D3(BJ)_entropy_at_298_K_J_per_mol_K": 171, "ωB97M-V_Gibbs_energy_at_1_bar_kJ_per_mol": {"298 K": 141, "500 K": 102, "700 K": 62}, "D3(BJ)_dispersion's_part_of_PBE0's_value_kJ_per_mol": 16.9}, "ceilings_on_the_rate": {"method": "A rough ceiling, as no path was searched: the equilibrium constant, times the rate at which the two products would rejoin if every collision of hard spheres 5 Å across did so, and at most kT/h. A barrier to rejoining, a change of spin or the need to line up makes the real rate lower, perhaps by powers of ten. It's the forward rate alone, in the high-pressure limit, so a small molecule at a reactor's pressure can be far slower, and a surface far faster. The rates aren't checked against measurements, and an error of 10 kJ/mol changes one 8-fold at 300 °C. The methods share their entropies, whose error can be tenfold too, and isn't in the spread.", "200 °C": {"log10_of_the_rate_per_s": {"ωB97M-V": -2.5, "PBE0-D3(BJ)": -2.1, "r²SCAN-D4": -2.6, "ωB97M(2)": -2.8, "CCSD(T)": -2.9}, "spread_across_methods_in_powers_of_ten": 0.8, "in_ωB97M-V": {"set_by": "the products' parting", "ΔH_kJ_per_mol": 191, "log10_of_the_prefactor_of_exp(−ΔH/RT)_per_s": 18.6}}, "300 °C": {"log10_of_the_rate_per_s": {"ωB97M-V": 1.3, "PBE0-D3(BJ)": 1.6, "r²SCAN-D4": 1.2, "ωB97M(2)": 1.0, "CCSD(T)": 1.0}, "spread_across_methods_in_powers_of_ten": 0.6, "in_ωB97M-V": {"set_by": "the products' parting", "ΔH_kJ_per_mol": 190, "log10_of_the_prefactor_of_exp(−ΔH/RT)_per_s": 18.6}}, "400 °C": {"log10_of_the_rate_per_s": {"ωB97M-V": 4.0, "PBE0-D3(BJ)": 4.3, "r²SCAN-D4": 4.0, "ωB97M(2)": 3.8, "CCSD(T)": 3.7}, "spread_across_methods_in_powers_of_ten": 0.5, "in_ωB97M-V": {"set_by": "the products' parting", "ΔH_kJ_per_mol": 189, "log10_of_the_prefactor_of_exp(−ΔH/RT)_per_s": 18.7}}}, "species": [{"species": "[In(NH2)3]2", "name": "triamidoindium dimer", "formula": "H12In2N6", "spin": "singlet", "starts_relaxed": {"by the learned potential": 72, "by DFT, until clearly higher": 5}, "in_PBE0-D3(BJ)": {"bonds_to_the_centre": [{"ligand": "NH2", "count": 4, "distances_Å": {"In–N": 2.053}, "bond_order": 0.84, "relaxed_force_constant_N_per_m": 225, "ligand's_intrinsic_charge_e": -0.41}, {"ligand": "NH2", "count": 2, "binds": "bridging", "distances_Å": {"In–N": [2.208, 2.209]}, "sum_of_those_bonds'_orders": 1.01, "ligand's_intrinsic_charge_e": -0.31}], "angles_degrees": {"N–In–N": [83, 106, 107, 111, 112, 128]}, "distance_between_the_centres_Å": 3.306, "bond_order_between_the_centres": 0.04, "centre's_charge_e": {"intrinsic": 1.13, "Bader": 1.66}, "dipole_moment_D": 0.03, "highest_filled_level_eV": -6.52, "orbital_gap_eV": 5.45, "zero_point_energy_kJ_per_mol": 402.0, "entropy_at_298_K_J_per_mol_K": 535, "strongest_harmonic_infrared_bands_[cm⁻¹,km/mol]": [[422, 129], [516, 419], [593, 114], [795, 327], [1566, 89]], "atoms_Å": "In 0.000 0.000 0.000; N -0.818 -1.707 0.796; H -1.538 -1.534 1.486; H -0.146 -2.324 1.233; N -1.025 0.351 -1.925; H -1.598 -0.443 -2.183; H -0.420 0.534 -2.717; N 1.978 0.544 -0.096; H 2.621 -0.158 0.246; H 2.291 0.791 -1.025; In -2.119 2.170 -1.316; N -1.251 3.735 -2.323; H -1.905 4.433 -2.651; H -0.551 4.229 -1.785; N -1.114 1.803 0.617; H -0.484 2.533 0.929; H -1.790 1.674 1.360; N -4.115 1.795 -1.016; H -4.734 2.447 -1.480; H -4.408 0.870 -1.303"}}, {"species": "In(NH2)3", "name": "triamidoindium", "formula": "H6InN3", "spin": "singlet", "starts_relaxed": {"by the learned potential": 32, "by DFT, until clearly higher": 1}, "in_PBE0-D3(BJ)": {"bonds_to_the_centre": [{"ligand": "NH2", "count": 3, "distances_Å": {"In–N": 2.026}, "bond_order": 0.9, "relaxed_force_constant_N_per_m": 240, "ligand's_intrinsic_charge_e": -0.38}], "angles_degrees": {"N–In–N": [119]}, "centre's_charge_e": {"intrinsic": 1.15, "Bader": 1.61}, "dipole_moment_D": 2.71, "highest_filled_level_eV": -6.85, "orbital_gap_eV": 5.72, "zero_point_energy_kJ_per_mol": 196.4, "entropy_at_298_K_J_per_mol_K": 353, "strongest_harmonic_infrared_bands_[cm⁻¹,km/mol]": [[261, 38], [401, 136], [433, 224], [606, 128], [794, 92]], "atoms_Å": "In 0.000 0.000 0.000; N 1.988 -0.040 -0.391; H 2.591 -0.379 0.344; H 2.395 0.802 -0.771; N -1.221 1.112 -1.174; H -0.836 1.961 -1.561; H -2.140 1.316 -0.812; N -0.803 -1.413 1.210; H -1.720 -1.226 1.588; H -0.218 -1.764 1.954"}}], "notes_on_the_results": {"remarks": ["The dimer is bridged by 2 NH2."]}, "run_times": ["search over shapes, conformers and spins, with the learned potential OrbMol-v2, 2 runs (10 to 20 atoms): 85 to 556 s each on 4 vCPUs (AMD EPYC).", "PBE0-D3(BJ) relaxations and vibrations, in the DFT code (20 atoms): 1,795 s on 8 vCPUs (AMD EPYC).", "single points in four functionals, with PBE0's charges and bond orders, in the DFT code (20 atoms): 124 s on 8 vCPUs (AMD EPYC).", "PBE0-D3(BJ) relaxations and vibrations, in the DFT code (10 atoms): 113 s on 4 vCPUs (AMD EPYC).", "single points in four functionals, with PBE0's charges and bond orders, in the DFT code (10 atoms): 98 s on 4 vCPUs (AMD EPYC).", "PBE0 single points without and with spin–orbit coupling, in the DFT code (20 atoms): 21 s on 8 vCPUs (AMD EPYC).", "CCSD(T) in a triple-zeta basis, and MP2 in a quadruple-zeta one, in the DFT code (20 atoms): 588 s on 32 vCPUs (AMD EPYC).", "PBE0 single points without and with spin–orbit coupling, in the DFT code (10 atoms): 12 s on 4 vCPUs (AMD EPYC).", "CCSD(T) in a triple-zeta basis, and MP2 in a quadruple-zeta one, in the DFT code (10 atoms): 26 s on 16 vCPUs (AMD EPYC)."]}